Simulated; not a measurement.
{"formula": "CICl2F3", "space_group": "Cmce", "property": "relaxed structure and formation energy", "method": {"name": "r²SCAN+rVV10", "program": "dft", "known_error": "On crystals of molecules or chains in our tests, it missed measured formation enthalpies by 0.07 eV per atom and volumes by 3% on average; but in 131 F-rich crystals, r²SCAN+rVV10, mostly without a U, made every volume smaller than the measured one, by 6% on average. Its competing phases and elements may have used any of our builds. Put on one zero, their energies agreed within 0.13 meV per atom in nine of ten, but about one magnetic run in fifty ended in another state."}, "notes": ["A learned potential took the relaxation's first steps, and DFT finished it. No distortion of lower symmetry was looked for, except any that an order of spins or orbitals brings, so the crystal may be unstable against one.", "The values with spin–orbit coupling rest on a further run, with no atom moved. All the others leave it out.", "The hull is built from a list of measured and predicted phases of these elements, in the same method. Most of those were relaxed by a learned potential and then loosely by DFT, which in a few left the potential's cell as it was.", "The cohesive energy is relative to free atoms, and not to free molecules.", "A label such as Cl1 counts that element's sites, in the structure's order.", "In a crystal of molecules, the gap in r²SCAN+rVV10 was typically 35 to 45% narrower than by G₀W₀ in our tests."], "structure": {"cell": {"a": 6.784, "b": 8.006, "c": 20.997}, "sites": [["C", "8f", 0, 0.2033, 0.0654], ["I", "8f", 0, 0.1406, 0.1698], ["Cl", "8f", 0, 0.0536, 0.6932], ["Cl", "8f", 0, 0.1502, 0.8704], ["F", "8f", 0, 0.1345, 0.5569], ["F", "16g", 0.1591, 0.1363, 0.0402]], "relaxed_in": "r²SCAN+rVV10", "before_relaxation": {"source": "a measured one from the Crystallography Open Database", "space_group": "Cmce", "cell": {"a": 6.99, "b": 7.985, "c": 21.177}, "sites": [["C", "8f", 0, 0.2081, 0.0681], ["I", "8f", 0, 0.1606, 0.1718], ["Cl", "8f", 0, 0.0326, 0.6891], ["Cl", "8f", 0, 0.1339, 0.8618], ["F", "8f", 0, 0.1312, 0.5574], ["F", "16g", 0.1533, 0.1405, 0.0446]]}}, "values": {"formation_energy_eV_per_atom": -1.079, "energy_above_hull_meV_per_atom": 149, "cohesive_energy_eV_per_atom": 3.14, "band_gap_eV": 2.44, "gap_is_direct": true, "least_direct_gap_eV": 2.44, "density_g_per_cm3": 3.11, "volume_Å3_per_atom": 20.36, "magnetic_order": "none", "formation_energy_with_spin_orbit_eV_per_atom": -1.078, "band_gap_with_spin_orbit_eV": 2.44, "least_direct_gap_with_spin_orbit_eV": 2.44, "dimensions_of_bonding": 0, "is_polar": false, "nearest_neighbours_Å": {"C–F": 1.31, "C–I": 2.25, "I–Cl": 2.48}, "neighbours": {"C": "3 F (1 at 1.31 and 2 at 1.32 Å) and 1 I at 2.25 Å", "I": "1 C at 2.25 Å and 2 Cl at 2.48 and 2.50 Å", "Cl1": "1 I at 2.50 Å", "Cl2": "1 I at 2.48 Å", "F1": "1 C at 1.31 Å", "F2": "1 C at 1.32 Å"}, "lowest_mixture_of_other_formulas": [{"formula": "CF4", "space_group": "C2/c", "share_of_atoms": 0.536, "formation_energy_eV_per_atom": -2.036, "structure_is_from": "the Materials Project"}, {"formula": "ICl3", "space_group": "P-1", "share_of_atoms": 0.286, "formation_energy_eV_per_atom": -0.355, "structure_is_from": "the Materials Project"}, {"formula": "ICl", "space_group": "P2_1/c", "share_of_atoms": 0.143, "formation_energy_eV_per_atom": -0.251, "structure_is_from": "the Materials Project"}, {"formula": "C", "share_of_atoms": 0.036}], "energy_above_that_mixture_meV_per_atom": 149}, "measured": ["Measured at 173 K: a = 6.990 Å, b = 7.985 Å and c = 21.177 Å (Inorganic Chemistry, 1999; COD 4322347). The relaxed volume is 3.5% smaller. In the measured cell, the relaxed fractional coordinates put every atom within 0.23 Å of its measured place."], "notes_on_the_results": {"notes": ["The strongest bonds, judged by their lengths, form separate CICl₂F₃ groups, and the shortest contact between those is F–F at 2.76 Å.", "The formation energy is relative to graphite, solid I₂, Cl₂ molecules and F₂ molecules.", "No other structure of this formula was found to lie lower.", "No moments survive from a start with parallel spins.", "The band gap is direct, at the zone-boundary point k = (0, 1, 0). Here k is in the reciprocal axes of the conventional cell."]}, "run_times": {"relaxation_and_ground_state": ["The learned potential PET-MAD, first guess at the structure, which DFT may not use (28 atoms): 16 s on 4 vCPUs (AMD EPYC).", "r²SCAN+rVV10 single point (28 atoms, 24 k-points, spin-polarised): 21 s on 16 vCPUs (Intel Xeon).", "r²SCAN+rVV10 single point (28 atoms, 15 k-points): 19 s on 4 vCPUs (Intel Xeon).", "r²SCAN+rVV10 relaxation, 2 runs (28 atoms): 23 s (72 k-points, 2 steps) and 44 s (24 k-points, 12 steps) on 16 vCPUs (Intel Xeon).", "r²SCAN+rVV10 single point with band energies, 2 runs (28 atoms, 24 k-points): 15 s (bands at 54 k-points) and 26 s (bands at 9 k-points) on 16 vCPUs (Intel Xeon).", "r²SCAN+rVV10+SOC single point with band energies (28 atoms, 15 k-points, bands at 11 k-points): 17 s on 16 vCPUs (Intel Xeon).", "Together these used 41 vCPU-minutes."]}}